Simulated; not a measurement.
{"formula": "GaCrSbO6", "space_group": "P4_2nm", "property": "electronic permittivity and Born charges", "method": {"name": "HSE06 perturbation theory, with the ions held, on the structure from r²SCAN+U (U = 1 eV on Cr), in its magnetic order", "program": "dft", "known_error": "In our tests of HSE06 on 15 magnetic insulators, beside four in which it gave no value or didn't finish, the electronic permittivity was typically 6% from the measured one, and no crystal's mean error was much over 10%, except in two compounds of Eu, whose values were 20 and 51% too high."}, "notes": ["The indices and the reflectance, at normal incidence, hold well below the gap and above the vibrations, and the polarisability is by Clausius and Mossotti's relation. A single permittivity is a mean over directions, and the single index and the reflectance follow from the mean electronic permittivity. The principal indices are listed lowest first, and the birefringence is their spread.", "Tensors have x along a and y in the plane of a and b, and a Born tensor is that of the atom at its site's listed position, with a row for each direction of the field. An element's sites are numbered in the structure's order.", "The structure's stability wasn't tested in HSE06.", "The values leave out spin–orbit coupling.", "The remaining notes are on the crystal's structure and ground state.", "r²SCAN+U can choose the wrong magnetic order, or give one to a crystal that really has none."], "caution": "Some of these results are doubtful; see the notes after them.", "values": {"electronic_permittivity": 5.19, "refractive_index": 2.28, "principal_refractive_indices": [2.257, 2.257, 2.323], "birefringence": 0.066, "reflectance_below_the_gap": 0.152, "electronic_polarisability_Å3_per_formula_unit": 12.9, "electronic_permittivity_tensor": [[5.09, 0, 0], [0, 5.09, 0], [0, 0, 5.39]], "born_charges_e": [{"site": "Ga", "mean": 3.7, "tensor": [[3.66, -0.24, 0], [-0.24, 3.66, 0], [0, 0, 3.8]]}, {"site": "Cr", "mean": 5.35, "tensor": [[5.27, -1.3, 0], [-1.3, 5.27, 0], [0, 0, 5.51]]}, {"site": "Sb", "mean": 5.54, "tensor": [[5.48, -0.29, 0], [-0.29, 5.48, 0], [0, 0, 5.64]]}, {"site": "O1", "mean": -2.42, "tensor": [[-2.29, -0.86, 0.52], [-0.86, -2.29, 0.52], [0.56, 0.56, -2.68]]}, {"site": "O2", "mean": -2.28, "tensor": [[-1.94, -0.57, -0.38], [-0.57, -1.94, -0.38], [-0.43, -0.43, -2.95]]}, {"site": "O3", "mean": -2.6, "tensor": [[-2.97, -1.64, -0.22], [-1.64, -2.97, -0.22], [-0.13, -0.13, -1.85]]}]}, "structure": {"cell": {"a": 4.528, "c": 9.055}, "sites": [["Ga", "2a", 0, 0, 0], ["Cr", "2a", 0, 0, 0.3319], ["Sb", "2a", 0, 0, 0.6651], ["O", "4c", 0.1921, 0.1921, 0.1686], ["O", "4c", 0.1942, 0.1942, 0.4945], ["O", "4c", 0.2029, 0.2029, 0.8325]], "relaxed_in": "r²SCAN+U (U = 1 eV on Cr)", "starting_structure": "a calculated one from the Alexandria database"}, "ground_state": {"method": "r²SCAN+U", "program": "dft", "energy_above_hull_meV_per_atom": 27, "magnetic_order": "antiferromagnetic", "kind_of_order_is_decided_in_this_method": false}, "notes_on_the_results": {"notes": ["Where the gap without exact exchange is narrow or closed, as it is here, HSE06's electronic permittivity can be far off.", "The remaining notes are on the crystal's structure and ground state.", "The magnetic order is undecided, since the lowest states are too close to rank with confidence.", "The gap depends on the order: in r²SCAN+U and on the same k-points, another state, with a net moment of 2.0 μB per formula unit, has a gap that is 0.29 eV narrower.", "In our tests on oxides of tetravalent or pentavalent Cr, so narrow a gap in r²SCAN with a U was typically a quarter of HSE06's. So it may be several times too narrow, though the only one that we could set against measurement was too wide."]}, "run_times": {"this_property": ["HSE06 single point (36 atoms, 32 k-points, spin-polarised): 5.0 min on 16 vCPUs (AMD EPYC).", "HSE06 DFPT permittivity and Born charges with their ground state (36 atoms, 32 k-points, further k-points of its own for the field's response, spin-polarised): 21 min on 32 vCPUs (Intel Xeon).", "Together these used 13 vCPU-hours."]}}